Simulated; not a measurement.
{"formula": "V3Mo2Cr2", "space_group": "C2/m", "property": "plasma frequency and Fermi velocity", "method": {"name": "r²SCAN", "program": "The DFT code and BoltzTraP2 26.3.1", "known_error": "In our tests on 28 metals, its plasma frequencies missed the measured ones by 13% in the median and were mostly too high, most of all in the magnets Fe and FeSn, at 1.7 and 2.6 times the measured."}, "notes": ["BoltzTraP2 interpolated the bands from 6578 irreducible k-points. The sums over the Fermi surface are at 300 K, without spin–orbit coupling. The plasma frequency is Drude's, unscreened. All electrons are taken to have one mean free path λ, which isn't calculated. Correlations that make electrons heavier are left out.", "These are the figures of the magnetic order that is given, and can change much with that order.", "The remaining notes are on the crystal's structure and ground state.", "r²SCAN puts the magnetic metals Cr, Fe and Co too low in energy beside many of their compounds, so one that has been made can seem unstable, most of all where that element is among its competing phases.", "A non-collinear magnetic order, of which none was calculated, may be lower.", "r²SCAN can give a metal moments that are too large, or that the real one lacks, and can choose the wrong order."], "structure": {"cell": {"a": 17.369, "b": 4.239, "c": 2.624, "beta": 94.93}, "sites": [["V", "2a", 0, 0, 0], ["V", "4i", 0.138, 0, 0.4232], ["Mo", "4i", 0.2877, 0, 0.8638], ["Cr", "4i", 0.4318, 0, 0.29]], "relaxed_in": "r²SCAN", "starting_structure": "a calculated one from the Alexandria database"}, "values": {"plasma_frequency_eV": 3.97, "rms_fermi_velocity_1e5_m_per_s": 3.3, "resistivity_times_mean_free_path_1e-16_ohm_m2": 11.7, "lowest_plasma_frequency_eV": 3.14, "highest_plasma_frequency_eV": 4.92, "resistivity_times_mean_free_path_along_best_axis_1e-16_ohm_m2": 8.25, "resistivity_times_mean_free_path_along_worst_axis_1e-16_ohm_m2": 16.8}, "ground_state": {"method": "r²SCAN", "program": "dft", "energy_above_hull_meV_per_atom": 87, "magnetic_order": "antiferromagnetic"}, "notes_on_the_results": {"notes": ["The plasma frequency is 4.92 eV along c, 3.62 along b and 3.14 normal to the bc plane, with a root mean square of 3.97. On their own k-mesh, these sums have 0.76 states per eV and atom at the Fermi level.", "The resistivity times λ is 8.25 × 10⁻¹⁶ Ω m² at 3° from c, 13.3 along b and 16.8 at 3° from the normal to the bc plane, with a harmonic mean of 11.7."]}, "run_times": {"this_property": ["r²SCAN single point with band energies, 27 runs (14 atoms, 480 k-points, spin-polarised): from 37 s (bands at 426 k-points) to 3.3 min (bands at 448 k-points) on 16 vCPUs, summing to 40 min.", "BoltzTraP2, band interpolation and Boltzmann transport, 4 runs (14 atoms): from 6 s (18 bands, 109 irreducible k-points) to 46 s (22 bands, 2,240 irreducible k-points) on 4 vCPUs (AMD EPYC), summing to 70 s.", "BoltzTraP2, band interpolation and Boltzmann transport (14 atoms, 20 bands, 6,578 irreducible k-points): 2.0 min on 32 vCPUs (AMD EPYC).", "Together these used 12 vCPU-hours."]}}